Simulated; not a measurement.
{"formula": "BaGaF5", "space_group": "P2_12_12_1", "property": "electric field gradients and quadrupole couplings", "method": {"name": "r²SCAN", "program": "dft", "known_error": "In our tests on 74 crystals, 83 quadrupole couplings of various elements lay typically 10% from the measured ones, and within 25% four times in five, though small ones can be far off."}, "notes": ["The gradients are for atoms at rest. Vzz is the tensor's principal value of largest size. A coupling is the size of eQVzz/h, for the isotope's tabulated quadrupole moment Q (Stone, IAEA, INDC(NDS)-0833, 2021). A site's number counts its element's sites in the structure's order.", "The remaining notes are on the crystal's structure and ground state.", "The gap of a halide in r²SCAN is typically 25 to 35% too narrow, by our tests."], "caution": "The crystal's structure or ground state is in some doubt; see the notes after the results.", "structure": {"cell": {"a": 4.93, "b": 5.679, "c": 13.933}, "sites": [["Ba", "4a", 0.2243, 0.1561, 0.1586], ["Ga", "4a", 0.1802, 0.1428, 0.4152], ["F", "4a", 0.0158, 0.8619, 0.002], ["F", "4a", 0.0356, 0.8945, 0.4846], ["F", "4a", 0.1189, 0.648, 0.1701], ["F", "4a", 0.1612, 0.0731, 0.8295], ["F", "4a", 0.1905, 0.6018, 0.8447]], "relaxed_in": "r²SCAN", "starting_structure": "a measured one from the Crystallography Open Database"}, "values": {"sites": {"Ba": {"Vzz_1e21_V_per_m2": -3.25, "asymmetry": 0.75, "isotope": "137Ba", "quadrupole_coupling_size_MHz": 18.5, "highest_NQR_line_MHz": 10.1}, "Ga": {"Vzz_1e21_V_per_m2": -4.37, "asymmetry": 0.21, "Vzz_axis": "towards a neighbouring F", "isotope": "69Ga", "quadrupole_coupling_size_MHz": 18.1, "highest_NQR_line_MHz": 9.1}, "F1": {"Vzz_1e21_V_per_m2": 11.5, "asymmetry": 0.21}, "F2": {"Vzz_1e21_V_per_m2": 8.93, "asymmetry": 0.46}, "F3": {"Vzz_1e21_V_per_m2": 6.79, "asymmetry": 0.29}, "F4": {"Vzz_1e21_V_per_m2": 7.9, "asymmetry": 0.19}, "F5": {"Vzz_1e21_V_per_m2": 8.81, "asymmetry": 0.09}}}, "ground_state": {"method": "r²SCAN", "program": "dft", "energy_above_hull_meV_per_atom": 0, "magnetic_order": "none"}, "notes_on_the_results": {"notes": ["By Löwdin's projections, Ga's p orbital along the axis of Vzz holds 0.39 electrons, and the two across it 0.37 each on average. These counts move charge from anions to cations, so they compare only between sites with like neighbours, and to about 0.03 electron. In our tests an imbalance of under 0.2 electron followed the gradient poorly.", "The remaining notes are on the crystal's structure and ground state.", "Learned potentials relaxed some other structures of this formula and put them higher, and DFT didn't calculate them, so one may still be lower."]}, "run_times": {"this_property": ["r²SCAN single point with electric field gradients (28 atoms, 100 k-points): 12 s on 16 vCPUs (AMD EPYC).", "r²SCAN single point (28 atoms, 100 k-points): 24 s on 16 vCPUs (AMD EPYC).", "Together these used 9.6 vCPU-minutes."]}}